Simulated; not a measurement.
{"formula": "Sr2ScGaO5", "space_group": "Ima2", "property": "large polarons", "method": {"name": "r²SCAN, by Fröhlich's model and Feynman's solution of it, from the band masses, the Born charges and the vibrations at Γ", "program": "dft", "known_error": "In our tests on six simple semiconductors and halides, the electrons' coupling lay within 20% of the value that follows from measurements in five (listed by Devreese, arXiv:cond-mat/0004497) and was half of it in CuCl (whose measured phonon we took from memory), and holes, edges of d or f bands and compounds of Pb, Bi or Po weren't tested."}, "notes": ["Masses are in electron masses, at the polar phonons' energy from each band edge, and α is the Fröhlich coupling. The model leaves out short-range forces, which can trap a carrier whatever its α.", "Here k is in the reciprocal vectors of the cell that is given.", "The remaining notes are on the crystal's structure and ground state.", "The gap in r²SCAN is typically 20 to 30% too narrow, by our tests."], "structure": {"cell": {"a": 15.112, "b": 5.925, "c": 5.697}, "sites": [["Sr", "8c", 0.1116, 0.0205, 0], ["Sc", "4a", 0, 0, 0.4937], ["Ga", "4b", 0.25, 0.5722, 0.0238], ["O", "4b", 0.25, 0.6592, 0.3447], ["O", "8c", 0.012, 0.7465, 0.2459], ["O", "8c", 0.1441, 0.0663, 0.4721]], "relaxed_in": "r²SCAN", "starting_structure": "a calculated one from the Materials Project"}, "values": {"electron_frohlich_coupling": 2.16, "electron_polaron_binding_meV": 142, "electron_polaron_mass_m_e": 0.74, "hole_frohlich_coupling": 3.69, "hole_polaron_binding_meV": 250, "hole_polaron_mass_m_e": null, "mean_longitudinal_polar_phonon_meV": 64}, "ground_state": {"method": "r²SCAN", "program": "dft", "energy_above_hull_meV_per_atom": 0, "magnetic_order": "none"}, "notes_on_the_results": {"notes": ["ε∞ is 3.65 and ε₀ is 15.7, and 1/ε∞ − 1/ε₀, as a mean over directions, is 0.209. The longitudinal polar modes that screen most lie between 35 and 90 meV.", "Electrons, at Γ: the conductivity mass is 0.49, and α uses ⟨√m⟩² = 0.48. Summed over the polar modes, α is 2.16, and with a mean phonon of 64 meV the length √(ħ/2mω) is 11.2 Å. The polaron is bound by 142 meV, and its mass is 0.74.", "Holes, at the zone-boundary point k = (1, 0, 0): the conductivity mass is 1.0, and α uses ⟨√m⟩² = 1.4. Summed over the polar modes, α is 3.69, and with a mean phonon of 64 meV the length √(ħ/2mω) is 6.4 Å. The polaron is bound by 250 meV, and its mass is 4.1. With the band's anisotropy, the coupling adds to the polaron's mass, to first order, as α = 5.45 would in a round band. By direction and band, the masses run from about 0.45 to 71 or more, so one mass stands for them only roughly. Many carriers would lie further from the edge than the band was followed, so the conductivity mass and the polaron's mass are rough. The band is no ellipsoid, and by a rough estimate its warping could change the polaron's mass by over a fifth. So the polaron's mass counts as no value.", "Each band within 0.12 eV of an edge is calculated out to 0.4 Å⁻¹ from it, and interpolated smoothly between the calculated directions. The conductivity mass is from the carriers' mean squared speed in those bands, by Boltzmann's weights. Their kT is set to two fifths of the phonons' energy, so that a parabolic band's current would be carried at that energy.", "For the coupling and the range of masses, a band is taken as a parabola in each direction, which understates α and the polaron's mass where it flattens further out. Where it doesn't reach the phonons' energy, the parabola is fitted where it comes nearest to that, and is rough. In the coupling, a split-off band counts by its Boltzmann factor at 300 K, or is left out if it's over 0.04 eV away and flat in some direction. A polaron's mass is the conductivity mass times the factor that Feynman's whole solution gives for the ellipsoid that best fits its band."]}, "run_times": {"this_property": ["r²SCAN DFPT Γ-point phonons, permittivity and Born charges with their ground state (18 atoms, 32 k-points, 32-point k-mesh for the density and further k-points of its own for the field's response): 6.7 min on 4 vCPUs (AMD EPYC 7R43).", "r²SCAN single point with band energies, 2 runs (18 atoms, 32 k-points, bands at 56 k-points): 11 to 12 s each on 16 vCPUs (AMD EPYC).", "r²SCAN single point with band energies (18 atoms, 32 k-points, bands at 169 k-points): 4.5 min on 4 vCPUs (Intel Xeon).", "Together these used 51 vCPU-minutes."]}}